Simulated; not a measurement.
{"title": "On amorphous HfO₂ with 6.7 F per nm², AlCl(CH₃)₂ hands one CH₃ to one Hf atom, and leaves with one of the surface's halogen atoms", "sort": "barrier of a ligand exchange", "process": "A model of a step in thermal atomic layer etching. Materials and reagents are varied systematically, so this pair needn't be a known or workable etch.", "equation": "F* + AlCl(CH₃)₂ → CH₃* + AlFCl(CH₃)", "notation": "A star marks what is bound to the surface. Each gas is the one written molecule, though some would condense or form dimers, as those of Al and Ga do strongly.", "surface": "amorphous HfO₂ with 6.7 F per nm². The reacting atom is one of the top Hf atoms, chosen for its bonds to F. It starts with 5 F and 1 O as neighbours, of which 1 F is terminal. Only paths that hand the ligand to that atom were searched. A deeper search found a form 0.21 eV lower in r²SCAN+rVV10, from which no path was sought.", "series": [{"series": "On fluorides and fluorinated surfaces, AlCl(CH₃)₂ hands one CH₃ to a metal atom, and leaves with one of the surface's halogen atoms", "what_changes": "the surface", "here": "amorphous HfO₂ with 6.7 F per nm²"}, {"series": "On amorphous HfO₂ with 6.7 F per nm², a reagent hands one CH₃ to one Hf atom, and leaves with one of the surface's halogen atoms", "what_changes": "the reagent", "here": "AlCl(CH₃)₂"}], "method": {"slab": "The slab was cut from a glass that the learned potential PET-MAD-S 1.6 quenched from the melt, and that r²SCAN+rVV10 relaxed to zero stress. Its lower part is held, and carries three split water molecules. That potential placed the water, and annealed the slab, and r²SCAN+rVV10 then chose among several forms. The top's F atoms took the places of the hydroxyls from four split water molecules. For this record DFT relaxed all but the 49 held atoms of the slab's 97 (Hf₂₈H₆O₅₅F₈), in a periodic cell of 11.05 by 10.82 Å at 92° (1.19 nm²) that is 30 Å high.", "dft": "Plane-wave PAW DFT, with a cutoff of 570 eV (around which the plane waves fade out), the Γ point alone, Gaussian smearing of 0.02 eV and a dipole correction. Each gas is one molecule in a box, at the same cutoff. Structures were converged on r²SCAN+rVV10's own forces, to 0.03 eV/Å unless a doubt says otherwise, by our optimiser, in which a learned potential only chooses the next point. Each energy is then a single point with a search for lower electronic states, magnetic ones included. The values in HSE06-D3(BJ), rev-vdW-DF2, RPBE and ωB97M-V are such single points on r²SCAN+rVV10's structures, and not those methods' own minima or saddles. RPBE has no dispersion term, so can put a state that dispersion binds, as it does a large adsorbed molecule, far too high.", "search": "Paths were searched with the potential PET-MAD (PET-MAD-S 1.6, learned from r²SCAN without spin), with D3(BJ) added. From 22 choices of reacting atoms it relaxed 219 poses with the bonds half made, tried to climb from 42 of them to saddles, and drove the bonds from 20 other starts, and found 18 paths, repeats included. The choices were of these sorts: Al goes to a terminal F of the same Hf atom; Al goes to a bridging F of the same Hf atom; Al goes to a bridging F that isn't bonded to that Hf atom. 3 of the lowest paths were then tried in DFT. The record gives one that runs downhill from the gas if there is one, and otherwise the lowest, preferring those without side reactions. Each saddle has a negative curvature in DFT, and was followed down on both sides. A lower path, or another reaction altogether, may exist. Any barrier between the gas and the path's start wasn't searched for in DFT. Where a path's products lie above its saddle, it was ranked mostly by their energy in the potential. The potential also searched for deeper bound states, from about 30 starts in which the ligand had already passed.", "zero_point_terms": "They are harmonic, from the vibrations of 18 atoms at and around the reacting bonds, with all the others held.", "warnings": "The optimiser's points go through the program's interface for dynamics, which can warn of a trajectory's energy whenever the search jumps to an unrelated structure. A real change of electronic state at a given structure shows against its single point, and is then listed as a doubt."}, "known_errors": ["This sort missed our check against the temperatures at which chlorosilanes begin to exchange Cl for F on fluoride powders, which tests only an order. Over 14 cases, the path's highest point over the free reagent in r²SCAN+rVV10 put 16 of 22 like pairs (73%) in the measured order, where the mark was 75% and chance gives 50%. No other reagent or sort of surface was tested. Si(CH₃)₄, which doesn't react, lay above SiCl₄ on 5 of the 5 fluorides that have both values, where the mark was 5 of 6. No single step's measured barrier was found.", "A search with twice the effort and another seed led DFT to a highest saddle or a product over 0.1 eV lower in 8 of 28 repeated cases (by up to 1.19 eV), and to another sort of outcome in 3. On bare oxides alone, it found a lower one in 4 of 7. A finer k-mesh changed 14 cases' energies by 0.003 eV on average (0.4% of their mean size), and by at most 0.01.", "Molecules and crystals passed our check of the changes between like cases, against measured or tabulated enthalpies, which include the vibrations that these energies lack. r²SCAN+rVV10's mean errors, with their shares of the enthalpies' mean size, were 0.17 eV (5%) for 19 sublimations of halides, 0.10 eV (9%) for 13 gaseous dimers and adducts, 0.31 eV (33%) for 9 gas reactions that each exchange two to four F for Cl (half of it from InF₃ alone) and 0.33 eV (35%) for 4 reactions that form gaseous acetylacetonates. In the first two groups its values mostly lie above the enthalpies. On r²SCAN+rVV10's structures the four shares were 4, 8, 50 and 52% in HSE06-D3(BJ); 11, 10, 39 and 46% in rev-vdW-DF2; 43, 42, 41 and 53% in RPBE; 4, 5, 35 and 24% in ωB97M-V.", "Energies are electronic ones, extrapolated to no smearing, with no zero-point, thermal or entropy terms and no spin–orbit coupling. They hold for this slab and coverage, and the slab's size wasn't varied for this case."], "doubts": ["This is one patch of 1.2 nm² of one glass, whose sites differ from each other and from other patches'.", "Some of these results are doubtful; see the notes after them."], "reacting_bonds": {"site_and_mechanism": "Al goes to a bridging F of the same Hf atom", "bonds_to_form": ["C104–Hf55", "Al98–F72"], "bonds_to_break": ["Al98–C104"], "bonds_free_to_break_or_stay": ["F72–Hf55"]}, "outcome": "Two saddles were found on the path. This path's largest rise is from the adsorbed complex to the products apart. Off this path, a larger rise is the leaving molecule's desorption (with any later settling of the surface), after the exchange, from the most strongly bound state that a separate search found.", "values": [{"quantity": "barrier", "definition": "The energy of saddle 2 less that of the adsorbed complex. It's the path's largest rise from a minimum to a later saddle. The path itself starts 0.27 eV above the latter, and no barrier between those two was calculated.", "eV": {"r²SCAN+rVV10": 0.83, "HSE06-D3(BJ)": 1.02, "rev-vdW-DF2": 0.96, "RPBE": 1.12, "ωB97M-V": 0.86}, "agreement": "The slab's 4 methods with dispersion span 0.19 eV, or 23% of r²SCAN+rVV10's value.", "zero_point_term_to_add_eV": {"r²SCAN+rVV10": -0.02}}, {"quantity": "saddle's energy from the gas", "definition": "The energy of saddle 2 less that of the reactants apart. It's negative where the saddle lies below the gas's level.", "eV": {"r²SCAN+rVV10": -1.14, "HSE06-D3(BJ)": -1.03, "rev-vdW-DF2": -0.67, "RPBE": 0.47, "ωB97M-V": -1.06}, "agreement": "The slab's 4 methods with dispersion agree on the sign, and span 0.47 eV, or 41% of r²SCAN+rVV10's value. RPBE, without dispersion, has the opposite sign to r²SCAN+rVV10.", "zero_point_term_to_add_eV": {"r²SCAN+rVV10": 0.05}}, {"quantity": "reverse barrier", "definition": "The energy of saddle 2 less that of the path's end. It's the largest such rise on the way back from the path's end.", "eV": {"r²SCAN+rVV10": 0.31, "HSE06-D3(BJ)": 0.4, "rev-vdW-DF2": 0.36, "RPBE": 0.62, "ωB97M-V": 0.3}, "agreement": "The slab's 4 methods with dispersion span 0.10 eV, or 32% of r²SCAN+rVV10's value.", "zero_point_term_to_add_eV": {"r²SCAN+rVV10": -0.01}}, {"quantity": "largest rise", "definition": "Each method's own largest rise from one state to a later one, between the reactants and the products, among the path's states that it calculated. In r²SCAN+rVV10 it's from the adsorbed complex to the products apart.", "eV": {"r²SCAN+rVV10": 2.31, "HSE06-D3(BJ)": 2.38, "rev-vdW-DF2": 1.97, "RPBE": 1.12, "ωB97M-V": 2.23}, "agreement": "The slab's 4 methods with dispersion span 0.41 eV, or 18% of r²SCAN+rVV10's value.", "zero_point_term_to_add_eV": {"r²SCAN+rVV10": -0.07}}, {"quantity": "adsorption energy", "definition": "The energy of the adsorbed complex less that of the reactants apart. It's negative where the gas binds. That state is a chemically bound adduct, with Al98–F82 formed. Only places near the reacting sites were searched.", "eV": {"r²SCAN+rVV10": -1.98, "HSE06-D3(BJ)": -2.06, "rev-vdW-DF2": -1.63, "RPBE": -0.65, "ωB97M-V": -1.91}, "agreement": "The slab's 4 methods with dispersion agree on the sign, and span 0.43 eV, or 22% of r²SCAN+rVV10's value. RPBE, without dispersion, has the same sign as r²SCAN+rVV10.", "zero_point_term_to_add_eV": {"r²SCAN+rVV10": 0.07}}, {"quantity": "reaction energy", "definition": "The energy of the products apart less that of the reactants apart. It's negative where the step releases energy. The surface after was relaxed from this path's end, and may not be in its lowest form.", "eV": {"r²SCAN+rVV10": 0.33, "HSE06-D3(BJ)": 0.32, "rev-vdW-DF2": 0.34, "RPBE": 0.44, "ωB97M-V": 0.32}, "agreement": "The slab's 4 methods with dispersion agree on the sign, and span 0.02 eV, or 6% of r²SCAN+rVV10's value. RPBE, without dispersion, has the same sign as r²SCAN+rVV10.", "zero_point_term_to_add_eV": {"r²SCAN+rVV10": 0.0}}, {"quantity": "reaction energy before anything leaves", "definition": "The energy of the path's end less that of the reactants apart.", "eV": {"r²SCAN+rVV10": -1.45, "HSE06-D3(BJ)": -1.43, "rev-vdW-DF2": -1.03, "RPBE": -0.15, "ωB97M-V": -1.36}, "agreement": "The slab's 4 methods with dispersion agree on the sign, and span 0.42 eV, or 29% of r²SCAN+rVV10's value. RPBE, without dispersion, has the same sign as r²SCAN+rVV10.", "zero_point_term_to_add_eV": {"r²SCAN+rVV10": 0.05}}, {"quantity": "desorption energy of what leaves", "definition": "The energy of the products apart less that of the path's end. It includes the surface's relaxation afterwards, and no barrier to it was searched for.", "eV": {"r²SCAN+rVV10": 1.79, "HSE06-D3(BJ)": 1.75, "rev-vdW-DF2": 1.37, "RPBE": 0.59, "ωB97M-V": 1.67}, "agreement": "The slab's 4 methods with dispersion agree on the sign, and span 0.42 eV, or 23% of r²SCAN+rVV10's value. RPBE, without dispersion, has the same sign as r²SCAN+rVV10.", "zero_point_term_to_add_eV": {"r²SCAN+rVV10": -0.05}}, {"quantity": "reaction energy once the surface has settled", "definition": "The same equation's energy, with the surface after in the lowest form that a separate search found for the ligand on that atom. It was relaxed by DFT, at a cutoff of 570 eV throughout, and no path to it was calculated. This record's doubts don't cover that form. It counts from the lower form of the starting surface, and not from the path's own. Any moves count from a rebuilt surface, 0.21 eV below the prepared one in r²SCAN+rVV10, in which the Hf atom has 5 F and 1 O as neighbours. An O and an F beside that atom have traded sites.", "eV": {"r²SCAN+rVV10": 0.37, "rev-vdW-DF2": 0.39, "RPBE": 0.47, "HSE06-D3(BJ)": 0.37, "ωB97M-V": 0.35}, "agreement": "The slab's 4 methods with dispersion agree on the sign, and span 0.04 eV, or 11% of r²SCAN+rVV10's value. RPBE, without dispersion, has the same sign as r²SCAN+rVV10."}, {"quantity": "energy of the deepest bound state that a separate search found", "definition": "From the reactants apart. The potential proposed it, and DFT relaxed it. The way into it wasn't calculated. In it the exchange is done, and the molecule that is to leave is still adsorbed. It has the bonds Hf55–C104 2.18, Hf69–F72 2.32, F72–Al98 1.73, O83–Al98 1.80, Hf84–Cl99 2.88, Al98–Cl99 2.19 and Al98–C100 1.92 Å.", "eV": {"r²SCAN+rVV10": -2.2, "HSE06-D3(BJ)": -2.24, "rev-vdW-DF2": -1.74, "RPBE": -0.46, "ωB97M-V": -2.19}, "agreement": "The slab's 4 methods with dispersion agree on the sign, and span 0.50 eV, or 23% of r²SCAN+rVV10's value. RPBE, without dispersion, has the same sign as r²SCAN+rVV10."}, {"quantity": "rise from that state", "definition": "The energy of the leaving gas and the surface after the step, less that state's. It is the leaving molecule's desorption (with any later settling of the surface), after the exchange, from the most strongly bound state that a separate search found. It matters only if the molecule reaches that state. The other values count from the path's own states.", "eV": {"r²SCAN+rVV10": 2.53, "HSE06-D3(BJ)": 2.57, "rev-vdW-DF2": 2.08, "RPBE": 0.9, "ωB97M-V": 2.5}, "agreement": "The slab's 4 methods with dispersion span 0.49 eV, or 19% of r²SCAN+rVV10's value."}], "rate_constants": {"about": "log₁₀ of rates in s⁻¹ over one saddle at one site, by harmonic transition-state theory. Each takes its method's energies, and r²SCAN+rVV10's quantum vibrations of the atoms that the zero-point terms cover, with those under 50 cm⁻¹ raised to that. The spread is that of the methods with dispersion. It isn't the whole error, since tunnelling, other paths, anharmonic motion and the other atoms' entropy are left out. None is given where a barrier is too low for the theory, or from a molecule that the method binds by under 3kT. They haven't been checked against measurements, and aren't rates of growth or etching.", "tables": [{"of": "From the gas over saddle 2. It's for a free site and an ideal gas at 1 Torr, and holds while adsorbed molecules mostly desorb again. None is given where they would mostly fill the site. The products lie above this saddle, so the whole step can be far slower.", "rates": [{"celsius": 350, "log10_per_second": {"r²SCAN+rVV10": null, "HSE06-D3(BJ)": null, "rev-vdW-DF2": 3.2, "RPBE": -6.0, "ωB97M-V": null}}]}, {"of": "From the adsorbed complex over saddle 2. The molecule can desorb instead, so this doesn't rank gases by how readily they react. The products lie above this saddle, so the whole step can be far slower.", "rates": [{"celsius": 150, "log10_per_second": {"r²SCAN+rVV10": 2.4, "HSE06-D3(BJ)": 0.1, "rev-vdW-DF2": 0.9, "RPBE": -1.1, "ωB97M-V": 2.1}, "spread_in_decades": 2.3}, {"celsius": 250, "log10_per_second": {"r²SCAN+rVV10": 4.2, "HSE06-D3(BJ)": 2.4, "rev-vdW-DF2": 3.1, "RPBE": 1.4, "ωB97M-V": 4.0}, "spread_in_decades": 1.8}, {"celsius": 350, "log10_per_second": {"r²SCAN+rVV10": 5.5, "HSE06-D3(BJ)": 3.9, "rev-vdW-DF2": 4.5, "RPBE": 3.2, "ωB97M-V": 5.3}, "spread_in_decades": 1.6}]}, {"of": "Backwards from the path's end over saddle 2. The molecule can desorb instead, so this doesn't rank gases by how readily they react.", "rates": [{"celsius": 150, "log10_per_second": {"r²SCAN+rVV10": 8.3, "HSE06-D3(BJ)": 7.3, "rev-vdW-DF2": 7.8, "RPBE": 4.6, "ωB97M-V": 8.5}, "spread_in_decades": 1.2}, {"celsius": 250, "log10_per_second": {"r²SCAN+rVV10": 9.0, "HSE06-D3(BJ)": 8.2, "rev-vdW-DF2": 8.6, "RPBE": 6.0, "ωB97M-V": 9.2}, "spread_in_decades": 1.0}, {"celsius": 350, "log10_per_second": {"r²SCAN+rVV10": 9.5, "HSE06-D3(BJ)": 8.8, "rev-vdW-DF2": 9.1, "RPBE": 7.0, "ωB97M-V": 9.6}, "spread_in_decades": 0.8}]}]}, "states": {"about": "All of these are r²SCAN+rVV10's, unless a key names another method. An atom's number is its place in the cell, and a bonded neighbour is any atom within about 1.3 times the sum of the covalent radii, which at a saddle can be a mere contact. Energies count from the surface before the step, with any arriving gas far away. An imaginary wavenumber is from DFT's curvature along a direction that the optimiser's model gave, so its size is a lower limit. Stiff vibrations are the harmonic ones above 1300 cm⁻¹, of the atoms around the reacting bonds alone. A slab's gap and edges are those of the whole thin slab at its k-points, surface states and underside included, so they aren't the material's own. Where a molecule has no bound empty level, its LUMO is a state of its box. The dipole is the whole cell's, and is positive where its positive end is on top.", "in_order": [{"state": "the surface before the step", "is": "a minimum", "lengths_Å": {"F72–Hf55": 2.06}, "bonded_neighbours_Å": {"Hf55": "F97 1.89, F72 2.06, F96 2.09, F70 2.15, F94 2.16, O81 1.96", "F72": "Hf55 2.06, Hf74 2.18"}, "bader_charges_e": {"Hf55": 2.81, "F72": -0.77}, "gap_eV": {"r²SCAN+rVV10": 4.34, "HSE06-D3(BJ)": 5.45}, "band_edges_from_the_vacuum_eV": {"r²SCAN+rVV10": {"highest_filled": -7.09, "lowest_empty": -2.74}, "HSE06-D3(BJ)": {"highest_filled": -7.78, "lowest_empty": -2.34}}, "dipole_e_Å": -0.4}, {"state": "the arriving gas", "is": "a molecule of AlC₂H₆Cl", "lengths_Å": {"Al98–C104": 1.94}, "bonded_neighbours_Å": {"Al98": "C104 1.94, C100 1.94, Cl99 2.11", "C104": "H105 1.09, H106 1.09, H107 1.09, Al98 1.94"}, "bader_charges_e": {"Al98": 2.36, "C104": -0.77}, "homo_lumo_gap_eV": {"r²SCAN+rVV10": 5.82, "HSE06-D3(BJ)": 6.49}}, {"state": "the adsorbed complex", "is": "a minimum off the path, the lowest that was found with the gas whole, which may lie at another site", "energy_eV": -1.98, "lengths_Å": {"Al98–C104": 1.93, "Al98–F82": 1.79, "Cl99–Hf74": 2.56}, "bonded_neighbours_Å": {"Hf74": "O51 1.96, O66 1.96, O58 2.04, F72 2.14, F95 2.26, Cl99 2.56", "F82": "Al98 1.79, Hf64 2.13", "Al98": "F82 1.79, C104 1.93, C100 1.95, Cl99 2.32", "Cl99": "Al98 2.32, Hf74 2.56", "C104": "H105 1.09, H106 1.09, H107 1.09, Al98 1.93"}, "bader_charges_e": {"Hf74": 2.71, "F82": -0.87, "Al98": 2.44, "Cl99": -0.76, "C104": -0.75, "sum over the atoms from the gas": 0.17}, "gap_eV": {"r²SCAN+rVV10": 3.92, "HSE06-D3(BJ)": 4.94}, "dipole_e_Å": -0.59, "other_bonds_since_the_reactants": "Hf74–Cl99 and F82–Al98 formed, and Hf74–F77 and Hf74–F82 parted"}, {"state": "the path's start", "is": "a minimum", "energy_eV": -1.7, "lengths_Å": {"C104–Hf55": 4.68, "Al98–F72": 3.43, "Al98–C104": 1.94, "F72–Hf55": 1.98}, "other_bonds_since_the_reactants": "Hf74–Cl99 and F97–Al98 formed"}, {"state": "saddle 1", "is": "a saddle", "energy_eV": -1.25, "lengths_Å": {"C104–Hf55": 2.77, "Al98–F72": 2.63, "Al98–C104": 2.04, "F72–Hf55": 2.02}, "angles_deg": {"Al98–C104–Hf55": 79, "F72–Hf55–C104": 74, "C104–Al98–F72": 77, "Hf55–F72–Al98": 83}, "imaginary_wavenumber_per_cm": 80, "bonded_neighbours_Å": {"Hf55": "O81 1.91, F72 2.02, F96 2.09, F94 2.09, F97 2.10, F70 2.18, C104 2.77", "F72": "Hf55 2.02, Hf74 2.26", "Al98": "F97 1.82, F95 2.30, C100 1.94, C104 2.04, Cl99 2.31", "C104": "H107 1.09, H106 1.10, H105 1.11, Al98 2.04, Hf55 2.77"}, "bader_charges_e": {"Hf55": 2.77, "F72": -0.78, "Al98": 2.46, "C104": -0.71}, "gap_eV": {"r²SCAN+rVV10": 4.36, "HSE06-D3(BJ)": 5.41}, "dipole_e_Å": -0.22, "other_bonds_since_the_reactants": "Hf74–Cl99, F95–Al98 and F97–Al98 formed"}, {"state": "intermediate 1", "is": "a minimum", "energy_eV": -1.28, "lengths_Å": {"C104–Hf55": 2.55, "Al98–F72": 2.65, "Al98–C104": 2.11, "F72–Hf55": 2.02}, "other_bonds_since_the_reactants": "Hf74–Cl99, F95–Al98 and F97–Al98 formed"}, {"state": "saddle 2", "is": "a saddle", "energy_eV": -1.14, "lengths_Å": {"C104–Hf55": 2.32, "Al98–F72": 1.97, "Al98–C104": 2.52, "F72–Hf55": 2.13}, "angles_deg": {"Al98–C104–Hf55": 76, "F72–Hf55–C104": 77, "C104–Al98–F72": 76, "Hf55–F72–Al98": 93}, "imaginary_wavenumber_per_cm": 84, "bonded_neighbours_Å": {"Hf55": "O81 1.97, F94 2.08, F96 2.11, F70 2.11, F72 2.13, F97 2.14, C104 2.32", "F72": "Al98 1.97, Hf55 2.13, Hf74 2.36", "Al98": "F97 1.80, F95 1.88, F72 1.97, C100 1.94, C104 2.52, Cl99 2.39", "C104": "H107 1.09, H106 1.10, H105 1.11, Hf55 2.32, Al98 2.52"}, "bader_charges_e": {"Hf55": 2.73, "F72": -0.85, "Al98": 2.51, "C104": -0.62}, "gap_eV": {"r²SCAN+rVV10": 4.05, "HSE06-D3(BJ)": 5.09}, "dipole_e_Å": -0.38, "other_bonds_since_the_reactants": "Hf74–Cl99, F95–Al98 and F97–Al98 formed, and Hf74–F95 parted"}, {"state": "the path's end", "is": "a minimum", "energy_eV": -1.45, "lengths_Å": {"C104–Hf55": 2.23, "Al98–F72": 1.84, "Al98–C104": 3.94, "F72–Hf55": 2.09}, "bonded_neighbours_Å": {"Hf55": "O81 2.08, F96 2.09, F72 2.09, F94 2.11, F70 2.12, F97 2.16, C104 2.23", "F72": "Al98 1.84, Hf55 2.09", "Al98": "F95 1.78, F97 1.80, F72 1.84, C100 1.93, Cl99 2.42", "C104": "H105 1.09, H107 1.10, H106 1.10, Hf55 2.23"}, "bader_charges_e": {"Hf55": 2.73, "F72": -0.84, "Al98": 2.52, "C104": -0.51}, "gap_eV": {"r²SCAN+rVV10": 3.36, "HSE06-D3(BJ)": 4.39}, "dipole_e_Å": -0.51, "other_bonds_since_the_reactants": "Hf74–Cl99, F95–Al98 and F97–Al98 formed, and F72–Hf74 and Hf74–F95 parted"}, {"state": "the surface after the step", "is": "a minimum", "lengths_Å": {"C104–Hf55": 2.19}, "stiff_vibrations_per_cm": [1423, 1425, 2994, 3073, 3089], "bonded_neighbours_Å": {"Hf55": "O81 1.96, F97 2.06, F96 2.11, F70 2.14, F94 2.18, C104 2.19", "C104": "H107 1.09, H106 1.09, H105 1.10, Hf55 2.19"}, "bader_charges_e": {"Hf55": 2.65, "C104": -0.5}, "gap_eV": {"r²SCAN+rVV10": 4.3, "HSE06-D3(BJ)": 5.33}, "band_edges_from_the_vacuum_eV": {"r²SCAN+rVV10": {"highest_filled": -6.72, "lowest_empty": -2.42}, "HSE06-D3(BJ)": {"highest_filled": -7.34, "lowest_empty": -2.01}}, "dipole_e_Å": -0.19, "other_bonds_since_the_reactants": "Hf74–F97 formed"}, {"state": "the leaving gas", "is": "a molecule of AlCH₃ClF", "lengths_Å": {"Al98–F72": 1.64}, "stiff_vibrations_per_cm": [1443, 1444, 3030, 3101, 3122], "bonded_neighbours_Å": {"F72": "Al98 1.64", "Al98": "F72 1.64, C100 1.92, Cl99 2.09"}, "bader_charges_e": {"F72": -0.89, "Al98": 2.44}, "homo_lumo_gap_eV": {"r²SCAN+rVV10": 6.89, "HSE06-D3(BJ)": 7.41}}]}, "structures": {"about": "Positions in Å of the reacting groups and the atoms that hold them, with the vacuum along +z. The minima and saddles are r²SCAN+rVV10's. The slab is periodic in its plane, so two bonded atoms may be printed a cell apart.", "the path's start": "Hf55 4.61 5.56 16.63; F70 6.75 5.76 16.98; F72 5.30 3.71 16.47; Hf74 4.67 1.63 15.98; O81 3.35 5.27 15.23; F94 3.14 6.94 17.14; F95 2.88 2.80 16.86; F96 5.43 7.14 15.62; F97 4.19 4.88 18.52; Al98 4.28 3.49 19.74; Cl99 5.16 1.73 18.57; C100 2.45 3.09 20.22; H101 1.96 3.94 20.70; H102 1.86 2.82 19.34; H103 2.40 2.25 20.91; C104 5.72 4.06 20.92; H105 5.44 4.93 21.52; H106 5.99 3.27 21.62; H107 6.62 4.32 20.36", "saddle 1": "Hf55 4.57 5.64 16.74; F70 6.74 5.61 16.89; F72 5.10 3.70 16.62; Hf74 4.70 1.57 15.99; O81 3.45 5.40 15.22; F94 3.21 7.19 17.07; F95 2.83 2.60 16.95; F96 5.51 7.23 15.77; F97 2.97 4.84 17.83; Al98 3.73 3.54 18.85; Cl99 5.01 1.64 18.59; C100 2.38 3.04 20.15; H101 1.74 3.88 20.44; H102 1.73 2.26 19.75; H103 2.82 2.64 21.06; C104 5.20 4.86 19.32; H105 5.15 5.95 19.12; H106 5.06 4.87 20.41; H107 6.23 4.55 19.15", "saddle 2": "Hf55 4.57 5.79 16.89; F70 6.60 5.29 16.58; F72 4.70 3.67 16.91; Hf74 4.75 1.51 15.98; O81 3.46 5.45 15.29; F94 3.23 7.37 17.02; F95 2.49 2.69 17.11; F96 5.72 7.40 16.12; F97 2.80 5.04 17.82; Al98 3.51 3.51 18.47; Cl99 4.91 1.59 18.56; C100 2.59 3.23 20.15; H101 2.02 4.11 20.46; H102 1.90 2.39 20.07; H103 3.28 2.98 20.97; C104 5.11 5.35 19.10; H105 4.98 6.43 19.32; H106 4.66 4.90 19.99; H107 6.18 5.13 19.15", "the path's end": "Hf55 4.59 5.99 17.02; F70 6.64 5.50 16.77; F72 4.83 3.98 17.54; Hf74 4.78 1.38 15.96; O81 3.34 5.41 15.47; F94 3.09 7.48 16.98; F95 2.34 2.94 17.24; F96 5.56 7.37 15.80; F97 2.99 5.22 18.24; Al98 3.38 3.49 18.57; Cl99 4.69 1.46 18.49; C100 2.90 3.31 20.42; H101 2.13 4.03 20.72; H102 2.54 2.30 20.66; H103 3.77 3.49 21.07; C104 5.15 7.00 18.93; H105 4.30 7.41 19.49; H106 5.67 6.29 19.60; H107 5.84 7.83 18.76", "the deeper bound state": "Hf55 4.72 5.52 16.76; Hf69 -1.00 8.63 14.83; F70 6.83 5.48 16.88; F72 -1.23 8.83 17.13; O81 3.30 5.19 15.44; O83 1.04 8.75 15.99; Hf84 1.93 6.77 15.51; F94 3.40 7.21 16.93; F96 5.60 7.19 15.83; F97 5.20 3.51 16.84; Al98 0.42 8.85 17.67; Cl99 0.78 6.75 18.16; C100 0.91 10.24 18.90; H101 1.94 10.12 19.24; H102 0.85 11.22 18.42; H103 0.27 10.26 19.78; C104 4.16 5.35 18.87; H105 3.15 4.92 18.96; H106 4.85 4.69 19.39; H107 4.13 6.32 19.38"}, "notes_on_the_results": {"doubts": ["In the adsorbed complex, from which the barrier counts, the gas is bonded to Hf74 and F82 and not to the reacting site. In r²SCAN+rVV10 0.27 eV of that value is its move from there to the path's start."]}, "run_times": ["search for a molecule's low forms with the learned potential OrbMol-v2, 2 runs (7 to 10 atoms): 16 to 21 s each on 8 vCPUs (AMD EPYC).", "search for the step's paths with the learned potential PET-MAD and D3(BJ) (107 atoms): 4,106 s on 16 vCPUs (Intel Xeon).", "r²SCAN+rVV10 relaxation, with the learned potential PET-MAD choosing the steps, 14 runs (97 to 107 atoms): 52 to 238 s each on 16 vCPUs (AMD EPYC, AMD EPYC 9755, Intel Xeon).", "r²SCAN+rVV10 single point, with a search for lower electronic states, 19 runs (97 to 107 atoms): 106 to 310 s each on 16 vCPUs (AMD EPYC, AMD EPYC 9755, Intel Xeon).", "r²SCAN+rVV10 relaxation of a molecule in the DFT code, with the learned potential PET-MAD choosing the steps, 3 runs (7 to 10 atoms): 19 to 37 s each on 8 vCPUs (AMD EPYC).", "r²SCAN+rVV10 single point of a molecule in the DFT code, with a search for lower electronic states, 5 runs (7 to 10 atoms): 25 to 54 s each on 8 vCPUs (AMD EPYC, Intel Xeon).", "r²SCAN+rVV10 search for saddles and their ends in the DFT code, with the learned potential PET-MAD choosing the steps (107 atoms): 1,316 s on 16 vCPUs (AMD EPYC).", "rev-vdW-DF2 single point of a molecule in the DFT code, with a search for lower electronic states, 4 runs (7 to 10 atoms): 18 to 37 s each on 8 vCPUs (AMD EPYC).", "RPBE single point of a molecule in the DFT code, with a search for lower electronic states, 4 runs (7 to 10 atoms): 9 to 24 s each on 8 vCPUs (AMD EPYC).", "HSE06-D3(BJ) single point of a molecule in the DFT code, with a search for lower electronic states, 4 runs (7 to 10 atoms): 20 to 42 s each on 8 vCPUs (AMD EPYC).", "ωB97M-V single point of a molecule in the DFT code, with a search for lower electronic states, 2 runs (7 to 10 atoms): 50 to 56 s each on 8 vCPUs (AMD EPYC).", "rev-vdW-DF2 single point, with a search for lower electronic states, 4 runs (97 to 107 atoms): 85 to 178 s each on 16 vCPUs (AMD EPYC, AMD EPYC 9755, Intel Xeon).", "RPBE single point, with a search for lower electronic states, 4 runs (97 to 107 atoms): 50 to 106 s each on 16 vCPUs (AMD EPYC, AMD EPYC 9755).", "HSE06-D3(BJ) single point, with a search for lower electronic states, 4 runs (97 to 107 atoms): 20 to 27 s each on one H100.", "ωB97M-V single point, with a search for lower electronic states, 4 runs (97 to 107 atoms): 49 to 63 s each on one H100.", "rev-vdW-DF2 single points on 5 structures in the DFT code, with a search for lower electronic states (107 atoms): 490 s on 16 vCPUs (AMD EPYC).", "RPBE single points on 5 structures in the DFT code, with a search for lower electronic states (107 atoms): 297 s on 16 vCPUs (AMD EPYC).", "HSE06-D3(BJ) single points on 5 structures in the DFT code, with a search for lower electronic states (107 atoms): 92 s on one H200.", "ωB97M-V single points on 5 structures in the DFT code, with a search for lower electronic states (107 atoms): 219 s on one H200.", "r²SCAN+rVV10 force constants by finite differences in the DFT code, 6 runs (97 to 107 atoms): 427 to 2,073 s each on 16 vCPUs (AMD EPYC).", "r²SCAN+rVV10 force constants by finite differences in the DFT code, 2 runs (7 to 10 atoms): 174 to 241 s each on 8 vCPUs (AMD EPYC).", "search for bound states with the learned potential PET-MAD and D3(BJ) (107 atoms): 349 s on 16 vCPUs (AMD EPYC).", "search for low forms with the learned potential PET-MAD and D3(BJ), 2 runs (92 to 100 atoms): 1,803 to 3,118 s each on 16 vCPUs (AMD EPYC).", "search for low forms with the learned potential PET-MAD and D3(BJ), 2 runs (92 to 97 atoms): 1,340 to 1,864 s each on 32 vCPUs (AMD EPYC, Intel Xeon).", "r²SCAN+rVV10 relaxation of a molecule in the DFT code, with the learned potential OrbMol-v2 choosing the steps, 2 runs (7 to 10 atoms): 19 to 20 s each on 16 vCPUs (AMD EPYC).", "a run of the DFT code that needed more memory, 2 runs (7 to 10 atoms): 33 to 47 s each on 8 vCPUs (AMD EPYC).", "ωB97M-V single point of a molecule in the DFT code, with a search for lower electronic states, 2 runs (7 to 10 atoms): 16 to 17 s each on one H200."]}